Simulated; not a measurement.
{"step": "Mo(CH2CHCCH2)* → Mo* + CH2CHCCH2*", "face": "Mo(110)", "about": "Part of a network of reactions for the thermal atomic layer deposition of Mo on itself. The slab was cut from the crystal at rev-vdW-DF2's lattice (a = 3.149 Å), and is 6.7 Å thick, with its lowest 50% of atoms held. In rev-vdW-DF2's tests of this slab with Cl, CO and an adatom, a finer k-mesh than the energies' moved an energy of adsorption by up to 0.03 eV (1.5%), a wider cell (where the site was the same) by 0.02 eV (0.8%), and more held layers by 0.02 eV (0.9%), where the percentages are of those energies' mean size. ", "method": "Plane-wave PAW DFT in our DFT code. rev-vdW-DF2 made the structures and vibrations, from starts that learned potentials proposed, and r²SCAN+rVV10, optB88-vdW and RPBE are single points on those structures. optB88-vdW is close kin to rev-vdW-DF2, so their agreement shows little, and RPBE has no dispersion, so it binds large fragments too weakly. A star marks what is adsorbed. Each fragment is alone in its cell on a clean face, where a film that grows is crowded and rough. Energies are electronic, with no zero-point energy unless they say so. The slab is Mo64, with its lowest 32 atoms held, in a cell of 1.12 nm² by 22.5 Å, with a dipole correction. Its k-mesh is 2×2 shifted for structures and 3×3 for energies, which are extrapolated from a Gaussian smearing of 0.2 eV. Each energy had a search for lower electronic states. rev-vdW-DF2's also tested for a magnet, and the other methods have spin only where it found one. Wavenumbers are with the slab held still, so by the reduced mass the stretch of a bond to one of its atoms is too low, by up to about half where that atom is much the lighter. Reactants and products are each at their lowest found, and apart, from runs that aren't among those timed here. Atoms count as bonded within 1.22 times the sum of their covalent radii plus 0.1 Å, and hollows of different stacking aren't told apart.", "search": "The learned potential PET-MAD began 32 scans, and refined the lowest, which it also tried at 24 other places. Another learned potential climbed from 32 copies of the lowest tops. A second search began from a low pose of Mo(CH2CHCCH2)* that DFT had relaxed, and DFT also tried pulling that apart. DFT tried 5 of the lowest paths, and a lower one may exist. Moves between sites and conformers are taken to be faster than the step. One calculator jumped between all these structures, which is the likely cause of any warning on its trajectory's energy.", "known_errors": ["Against 15 barriers of small molecules on Ru, Rh, Ir and NiAl, derived from measurements (three are those of functionals that match molecular beams, one of them RPBE), the mean absolute error was 0.41 eV (46% of the mean size) in rev-vdW-DF2, 0.50 (55%) in r²SCAN+rVV10, 0.35 (39%) in optB88-vdW and 0.16 (18%) in RPBE. On average rev-vdW-DF2 put the 7 from the gas 0.56 eV (77%) too low, the 5 splittings on the surface 0.29 eV (31%) too low and the 3 recombinations 0.28 eV (22%) too high. In rev-vdW-DF2, 29 differences between them of over 0.2 eV (0.87 on average) were 58% off, and 86% had the right sign. So rev-vdW-DF2 missed our pass mark (0.2 eV and 25%, with differences under 50% off and 85% right in sign). RPBE met it. Trends between faces are barely tested. No measured case had a halogen, a precursor or a large ligand, or was on Mo or a silicide.", "In all 26 whole reactions that were checked against tabulated enthalpies (of metal halides, carbonyls and RuO₄), all four methods put the way from the gaseous precursor to the film too far uphill, by a mean 1.6 to 1.9 eV a molecule (47% to 57% of the mean size). Their spread doesn't show this error, and how it's shared among the steps is unknown.", "A random 162 steps were searched again on PET-MAD alone, about three times as hard and from another seed. In rev-vdW-DF2 its top was over 0.1 eV lower (about 14% of a typical barrier) in 24, and that much higher in 11. Only 10 of the lower ones were converged saddles that lead to the products, and those were at most 0.5 eV lower.", "As a test of the program alone, VASP made r²SCAN+rVV10 single points on the same structures for 1099 steps of smaller fragments without spin. Its barriers differed from our DFT code's by a mean 0.004 eV (0.6% of their mean size), and by at most 0.03."], "outcome": "The top is a saddle that was converged on DFT's forces, with a negative curvature along its mode. DFT relaxations from its two sides gave the structures before and after it. Those could stop at 0.05 eV/Å, so either may be a shelf and no true minimum. The Mo–C distance is already 2.83 Å in the minimum before this saddle, as such a bond is stretched in the reactant too.", "top_above_the_reactants_eV": {"rev-vdW-DF2": 0.26, "r²SCAN+rVV10": 0.26, "optB88-vdW": 0.22, "RPBE": 0.19, "range": "0.07 eV, 30% of their mean size (0.04 eV without RPBE)"}, "reaction_energy_eV": {"rev-vdW-DF2": -0.35, "r²SCAN+rVV10": -0.37, "optB88-vdW": -0.37, "RPBE": -0.44, "range": "0.09 eV, 24% of their mean size (0.02 eV without RPBE)", "signs": "agree"}, "rates": {"about": "By transition-state theory, at kT/h over the highest in free energy of the top and the two sides, with no tunnelling, diffusion or count of equivalent paths. Where two fragments meet, a constant is per site, and is to be multiplied by both coverages. The adsorbate's atoms vibrate harmonically on a rigid slab, with imaginary modes and those under 50 cm⁻¹ raised to that, which understates the entropy of what is loosely bound.", "°C": [200, 300, 400], "forward": {"rev-vdW-DF2_zero_point_change_to_the_top_eV": 0.0, "rev-vdW-DF2_prefactor_over_the_top_at_300_°C_per_s": "1.9e+12", "log10_rate_constant_per_s": {"rev-vdW-DF2": [9.5, 10.0, 10.3], "r²SCAN+rVV10": [9.5, 10.0, 10.3], "optB88-vdW": [9.9, 10.3, 10.6], "RPBE": [10.3, 10.6, 10.9], "range": [0.8, 0.6, 0.6], "range_without_RPBE": [0.4, 0.3, 0.3]}}, "backward": {"rev-vdW-DF2_zero_point_change_to_the_top_eV": 0.0, "rev-vdW-DF2_prefactor_over_the_top_at_300_°C_per_s": "1.7e+12", "log10_rate_constant_per_s": {"rev-vdW-DF2": [5.8, 6.9, 7.7], "r²SCAN+rVV10": [5.6, 6.7, 7.6], "optB88-vdW": [5.9, 7.0, 7.8], "RPBE": [5.6, 6.8, 7.6], "range": [0.3, 0.3, 0.2], "range_without_RPBE": [0.3, 0.3, 0.2]}}}, "in_rev-vdW-DF2": {"apart": {"Mo(CH2CHCCH2)*": "Mo to 4 Mo; C to 2 Mo; C to 3 Mo (×2); C to 1 Mo; H to 1 Mo", "Mo*": "Mo to 4 Mo", "CH2CHCCH2*": "C to 2 Mo; C to 3 Mo (×2); C to 1 Mo; H to 1 Mo"}, "along_the_path": {"before": {"eV_against_the_top_on_the_structures_mesh": -0.31, "parting_Mo1–C5_Å": 2.83, "bonded": "Mo to 4 Mo; C to 2 Mo; C to 3 Mo (×2); C to 1 Mo; H to 1 Mo"}, "top": {"eV_against_the_top_on_the_structures_mesh": 0.0, "parting_Mo1–C5_Å": 3.82, "bonded": "Mo to 4 Mo; C to 2 Mo; C to 3 Mo (×2); C to 1 Mo; H to 1 Mo"}, "after": {"eV_against_the_top_on_the_structures_mesh": -0.57, "parting_Mo1–C5_Å": 5.11, "bonded": "Mo to 4 Mo; C to 2 Mo; C to 3 Mo (×2); C to 1 Mo; H to 1 Mo"}}, "at_the_top": {"bonds_to_the_slab_Å": {"Mo1–Mo(s)": [2.34, 2.35, 2.98, 3.1], "C2–Mo(s)": [2.23, 2.55], "C5–Mo(s)": [2.13, 2.36, 2.62], "C6–Mo(s)": [2.22], "C8–Mo(s)": [2.35, 2.47, 2.47], "H10–Mo(s)": [2.06]}, "own_bonds_Å": {"C2–C5": 1.48, "C5–C6": 1.43, "C6–C8": 1.48, "C8–H10": 1.15}, "bader_charge_e": -1.42, "bader_charges_e": {"Mo1": -0.06, "C2": -0.36, "C5": -0.47, "C6": -0.16, "C8": -0.41}, "work_function_eV": {"clean": 4.84, "with_it": 4.13}, "d_band_centre_of_the_bonded_atoms_when_clean_eV": -0.21, "largest_move_of_a_slab_atom_Å": 0.17, "wavenumbers_cm-1": "58i 128 183 225 233 239 317 358 403 442 470 495 517 650 767 879 935 980 1009 1074 1100 1189 1314 1328 1355 2404 2635 2864 2911 3012", "structure_Å": "Mo1 0.00 0.00 1.83; C2 -2.96 -3.29 1.95; H3 -1.86 -3.41 2.18; H4 -3.50 -3.84 2.74; C5 -3.33 -1.88 1.69; C6 -4.40 -1.13 2.26; H7 -5.06 -1.54 3.03; C8 -4.55 0.29 1.86; H9 -5.35 0.82 2.41; H10 -3.57 0.87 2.06; Mo(s) -2.10 -1.20 0.09; Mo(s) 0.55 -1.37 0.02; Mo(s) -0.44 1.39 -0.01; Mo(s) 2.24 1.24 0.10; Mo(s) -4.02 -3.80 0.06; Mo(s) -1.33 -3.89 0.08; Mo(s) -4.96 -1.23 0.12; Mo(s) -5.94 1.29 0.07; Mo(s) -3.17 1.31 0.08"}}, "run_times": ["a search for a fragment's poses with the learned potential PET-MAD (74 atoms): 660 s on 16 vCPUs (AMD EPYC).", "a search for a step's saddles with the learned potential PET-MAD, 2 runs (74 atoms): 871 to 1,230 s each on 16 vCPUs (AMD EPYC, Intel Xeon).", "rev-vdW-DF2 search for a saddle and its ends in our DFT code, with the learned potential PET-MAD choosing the steps, 4 runs (74 atoms): 432 to 1,145 s each on 16 vCPUs (AMD EPYC, Intel Xeon).", "rev-vdW-DF2 relaxation of a slab in our DFT code (64 atoms): 29 s on 16 vCPUs (AMD EPYC).", "rev-vdW-DF2 single point on a slab in our DFT code, with a search for lower electronic states, 3 runs (64 to 74 atoms): 19 to 767 s each on 16 vCPUs (AMD EPYC, Intel Xeon).", "r²SCAN+rVV10 single point on a slab in our DFT code, with a search for lower electronic states, 2 runs (64 to 74 atoms): 123 to 488 s each on 16 vCPUs (AMD EPYC, Intel Xeon).", "optB88-vdW single point on a slab in our DFT code, with a search for lower electronic states, 2 runs (64 to 74 atoms): 37 to 104 s each on 16 vCPUs (AMD EPYC, Intel Xeon).", "RPBE single point on a slab in our DFT code, with a search for lower electronic states, 2 runs (64 to 74 atoms): 32 to 39 s each on 16 vCPUs (AMD EPYC).", "searches for saddles and their ends with a learned potential, and not DFT (74 atoms): 18 s on one shared H100.", "rev-vdW-DF2 force constants of an adsorbate by finite differences in our DFT code, 2 runs (74 atoms): 370 to 863 s each on 16 vCPUs (AMD EPYC, Intel Xeon)."]}